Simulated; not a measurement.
{"formula": "Sr2AuScO6", "space_group": "Fm-3m", "property": "relaxed structure and formation energy", "method": {"name": "r²SCAN", "program": "our DFT code", "known_error": "On oxides and halides in our tests, it missed measured formation enthalpies by 0.07 eV per atom and volumes by 1% on average. Its competing phases and elements may have used any of our builds. Put on one zero, their energies agreed within 0.13 meV per atom in nine of ten, but about one magnetic run in fifty ended in another state."}, "notes": ["A learned potential took the relaxation's first steps, and DFT finished it. No distortion of lower symmetry was looked for, except any that an order of spins or orbitals brings, so the crystal may be unstable against one.", "The values with spin–orbit coupling rest on a further run, with no atom moved. All the others leave it out. In our tests on six compounds, our DFT code and VASP differed by 0.01 eV per atom on average in the coupling's effect on the formation energy.", "The hull is built from a list of measured and predicted phases of these elements, in the same method. Most of those were relaxed by a learned potential and then loosely by DFT, which in a few left the potential's cell as it was.", "In our tests the cohesive energies of 22 transition metals missed by 0.4 eV per atom on average, and a compound carries its elements' errors in proportion.", "Our list of phases has no other structure of this formula, so none was compared.", "In our tests on compounds of Rh, Ir, Pd, Pt or Au with oxygen or a halogen, the gap in r²SCAN was typically 30 to 50% narrower than HSE06's, which may itself be too wide."], "structure": {"cell": {"a": 8.029}, "sites": [["Sr", "8c", 0.25, 0.25, 0.25], ["Au", "4a", 0, 0, 0], ["Sc", "4b", 0.5, 0.5, 0.5], ["O", "24e", 0.2453, 0, 0]], "relaxed_in": "r²SCAN", "before_relaxation": {"source": "a calculated one from the Alexandria database", "space_group": "Fm-3m", "cell": {"a": 8.131}, "sites": [["Sr", "8c", 0.25, 0.25, 0.25], ["Au", "4a", 0, 0, 0], ["Sc", "4b", 0.5, 0.5, 0.5], ["O", "24e", 0.2465, 0, 0]]}}, "values": {"formation_energy_eV_per_atom": -2.305, "energy_above_hull_meV_per_atom": 36, "cohesive_energy_eV_per_atom": 5.11, "band_gap_eV": 1.99, "gap_is_direct": true, "least_direct_gap_eV": 1.99, "density_g_per_cm3": 6.59, "volume_Å3_per_atom": 12.94, "magnetic_order": "none", "formation_energy_with_spin_orbit_eV_per_atom": -2.329, "band_gap_with_spin_orbit_eV": 1.92, "least_direct_gap_with_spin_orbit_eV": 1.92, "dimensions_of_bonding": 3, "is_polar": false, "nearest_neighbours_Å": {"Au–O": 1.97, "Sc–O": 2.05, "Sr–O": 2.84}, "neighbours": {"Sr": "12 O at 2.84 Å [SrO₁₂ cuboctahedron]", "Au": "6 O at 1.97 Å [AuO₆ octahedron]", "Sc": "6 O at 2.05 Å [ScO₆ octahedron]", "O": "1 Au at 1.97 Å, 1 Sc at 2.05 Å (Au–O–Sc 180°) and 4 Sr at 2.84 Å"}, "shortest_distances_of_other_pairs_Å": {"Sr–Au": 3.48, "Sr–Sc": 3.48}, "lowest_mixture_of_other_formulas": [{"formula": "SrAu2O4", "space_group": "I4_1/a", "share_of_atoms": 0.35, "formation_energy_eV_per_atom": -1.245, "structure_is_from": "the Materials Project"}, {"formula": "SrSc2O4", "space_group": "Pnma", "share_of_atoms": 0.35, "formation_energy_eV_per_atom": -3.647, "structure_is_from": "the Materials Project"}, {"formula": "SrO2", "space_group": "C2/c", "share_of_atoms": 0.3, "formation_energy_eV_per_atom": -2.097, "structure_is_from": "OQMD"}], "energy_above_that_mixture_meV_per_atom": 36}, "notes_on_the_results": {"notes": ["Through its 12 O, Sr shares faces with 6 Sr, 4 Au and 4 Sc, and corners with 12 Sr. Through its 6 O, Au shares faces with 8 Sr, and corners with 6 Sc. Through its 6 O, Sc shares faces with 8 Sr, and corners with 6 Au.", "The formation energy is relative to fcc Sr (ferromagnetic in r²SCAN, unlike the real metal; the moments lower that metal by about 8 meV per Sr atom), fcc Au, hcp Sc (ferromagnetic in r²SCAN, unlike the real metal; the moments lower that metal by about 40 meV per Sc atom) and O₂ molecules.", "The SrO₂ in the mixture lies 9 meV per atom below a measured form, which is in space group I4/mmm (COD 1010114).", "No moments survive from a start with parallel spins.", "The band gap is direct, at X."]}, "run_times": {"relaxation_and_ground_state": ["The learned potential PET-MAD, first guess at the structure, which DFT may not use (10 atoms): 15 s on 4 vCPUs (AMD EPYC).", "Our DFT code, r²SCAN single point, 3 runs (10 atoms): from 7 s (4×4×4 k-mesh) to 12 s (4×4×4 k-mesh, spin-polarised) on 4 vCPUs (Intel Xeon), summing to 28 s.", "Our DFT code, r²SCAN relaxation (10 atoms, 4×4×4 k-mesh, 5 steps): 11 s on 4 vCPUs (Intel Xeon).", "Our DFT code, r²SCAN single point with band energies, 2 runs (10 atoms, 4×4×4 k-mesh): 7 s (bands at 6 k-points) and 13 s (bands at 33 k-points) on 4 vCPUs (Intel Xeon).", "Our DFT code, r²SCAN+SOC single point with band energies (10 atoms, 4×4×4 k-mesh, bands at 7 k-points): 14 s on 4 vCPUs (Intel Xeon).", "Together these used 5.9 vCPU-minutes."]}}